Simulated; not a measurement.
{"formula": "BaAg2AsTe4", "space_group": "I222", "property": "optical response and colour of a metal", "method": {"name": "r²SCAN+rVV10", "program": "dft", "known_error": "In our tests on 21 metals, its reflectance near 633 nm missed the measured one by 4 percentage points in the median, but by 19 to 28 in copper, TiN and AuAl₂, and in an earlier test by 38 in VN."}, "notes": ["The spectrum is that of independent particles, without local fields or spin–orbit coupling. The free electrons' damping isn't calculated, but taken as 0.1 eV. The transitions between bands are smeared by 0.1 eV, and their lifetimes, which would smooth peaks and dips, are left out.", "A reflectance is a flat surface's at normal incidence, and the colour is that of its mirror reflection in daylight. They and ε are means over polarisations. The film is free-standing and has that mean ε, and the sunlight is AM1.5G. The sphere is far smaller than the wavelength, and a value for a range is a mean over photon energy. The dip is the lowest clear local minimum from 390 to 750 nm, and its place is only rough.", "r²SCAN+rVV10 puts the filled d bands of Ag too high, so any transitions from them begin too low, in a true metal by some tenths of an eV.", "The lowest plasmon is taken as the first energy at which ε₁ rises through zero with an ε₂ under 2, or under 5 if that zero is sharp. The strongest peak of energy loss can lie far higher. Over 8 eV ε₁ often grazes zero, so the plasmon can be many eV wide, and another zero could have counted. Its energy hasn't been tested against measurement."], "structure": {"cell": {"a": 7.488, "b": 7.873, "c": 8.696}, "sites": [["Ag", "4i", 0, 0, 0.3311], ["Ba", "2b", 0.5, 0, 0], ["As", "2d", 0, 0.5, 0], ["Te", "8k", 0.2037, 0.2975, 0.1771]], "relaxed_in": "r²SCAN+rVV10", "starting_structure": "a calculated one from the Alexandria database"}, "values": {"unscreened_plasma_energy_of_free_electrons_eV": 2.17, "least_unscreened_plasma_energy_over_polarisations_eV": 1.97, "polarisation_of_plasmon_and_onset": "along b", "lowest_plasmon_eV": 12.85, "interband_onset_eV": 0.45, "reflectance_percent": {"450 nm": 33, "550 nm": 36, "633 nm": 38, "650 nm": 37}, "permittivity_at_633_nm": {"ε1": 8.8, "ε2": 11}, "dip_in_reflectance": {"wavelength_nm": 490, "reflectance_percent": 28}, "interband_ε2": {"0.5 eV": 2.4, "0.75 eV": 2.7, "1 eV": 5.5, "1.25 eV": 6.0, "1.5 eV": 11, "2 eV": 11, "3 eV": 11, "5 eV": 8.1}, "colour_CIELAB": {"L*": 66, "a*": 5, "b*": 4, "C*": 6}, "sunlight_absorbed_by_an_opaque_piece_percent": 65, "daylight_through_a_10_nm_film_percent": 42, "width_of_hyperbolic_range_eV": 0.0, "absorption_of_a_small_sphere_in_water_um2_per_um3": {"400 to 700 nm": 12, "700 to 1350 nm": 4.2}, "mean_interband_ε2_from_800_to_2500_nm": 5.4}, "ground_state": {"method": "r²SCAN+rVV10", "program": "dft", "energy_above_hull_meV_per_atom": 97, "magnetic_order": "none"}, "notes_on_the_results": {"notes": ["The free electrons' plasma energy is 2.17 eV (2.2 along a, 2.3 along b and 2.0 along c). The plasmon is given for light polarised along b, where the crystal conducts best. That polarisation's ε₁ first rises through zero at 0.58 eV, but with an ε₂ of 4.4 that is too damped to count as a plasmon. With such a loss a zero counts only if its width is under a fifth of its energy, and this one's width is 0.17 eV, which depends on the assumed damping. The lowest zero that is sharp, or has little loss, is the plasmon at 12.85 eV.", "Up to 8 eV, the mean ε₂ of the transitions between bands has local peaks of 12 at 1.6 eV, 11 at 2.1 eV, 11 at 3.2 eV and 8.3 at 5.6 eV. For light polarised along b, the ε₂ of the transitions between bands first reaches 1 at 0.45 eV. A clear window, in which it stays under 1 just above the plasmon, is looked for only where the plasmon lies under 5 eV.", "At 633 nm, depending on the polarisation, it reflects 41% along a, 38% along b and 35% along c, a contrast of 6 points.", "Between 0.5 and 5 eV, a small sphere of it in water absorbs with its most prominent peak at 0.52 eV, where its cross-section for each volume is 8.6 μm² per μm³ and ε is −3.9 + 5.1i for the polarisation that absorbs most. By 5 eV that cross-section has risen further, to 47. The sphere's plasmon needs ε₁ near −3.5 and a small ε₂.", "From 3.79 eV to 4.18 eV, ε₁ is negative for one polarisation and positive for another, and that is the widest of several such stretches. But to count as hyperbolic it has to be larger in size than ε₂ in both, and no such range is 0.05 eV wide. Within that stretch it comes nearest at 3.96 eV, where ε is −1.8 + 9.5i along a, 0.81 + 8.4i along b and 2.5 + 7.4i along c."]}, "run_times": {"this_property": ["r²SCAN+rVV10 single point with independent-particle optics (8 atoms, 256 k-points, 138 bands, k·p interpolation between the k-points): 3.9 min on 4 vCPUs (Intel Xeon)."]}}